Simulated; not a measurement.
{"formula": "CsTe3Se", "space_group": "P-1", "property": "electric field gradients and quadrupole couplings", "method": {"name": "r²SCAN+rVV10", "program": "dft", "known_error": "In our tests on 74 crystals, 83 quadrupole couplings of various elements lay typically 10% from the measured ones, and within 25% four times in five, though small ones can be far off."}, "notes": ["The gradients are for atoms at rest. Vzz is the tensor's principal value of largest size. A coupling is the size of eQVzz/h, for the isotope's tabulated quadrupole moment Q (Stone, IAEA, INDC(NDS)-0833, 2021). A site's number counts its element's sites in the structure's order.", "Spin–orbit coupling is left out, which can move the gradients at and beside Te. In our tests it moved some heavy elements' by next to nothing, and Bi's in Bi₂Se₃ by over half.", "The remaining notes are on the crystal's structure and ground state.", "Without spin–orbit coupling, a narrow gap in r²SCAN+rVV10 of a compound of Sb, Te, Hg or Tl can be too wide as well as too narrow."], "caution": "The crystal's structure or ground state is in some doubt; see the notes after the results.", "values": {"sites": {"Cs": {"Vzz_1e21_V_per_m2": -4.49, "asymmetry": 0.62, "Vzz_axis": "towards a neighbouring Te", "isotope": "133Cs", "quadrupole_coupling_size_MHz": 0.373, "highest_NQR_line_MHz": 0.077}, "Te1": {"Vzz_1e21_V_per_m2": -71.8, "asymmetry": 0.47}, "Te2": {"Vzz_1e21_V_per_m2": -91.0, "asymmetry": 0.33}, "Te3": {"Vzz_1e21_V_per_m2": 53.6, "asymmetry": 0.73}, "Se": {"Vzz_1e21_V_per_m2": 51.9, "asymmetry": 0.58}}}, "structure": {"cell": {"a": 6.731, "b": 7.819, "c": 8.114, "alpha": 87.56, "beta": 74.74, "gamma": 71.65}, "sites": [["Cs", "2i", 0.1853, 0.2475, 0.2902], ["Te", "2i", 0.2275, 0.0945, 0.7911], ["Te", "2i", 0.2879, 0.5958, 0.97], ["Te", "2i", 0.3945, 0.3703, 0.6617], ["Se", "2i", 0.143, 0.7971, 0.2884]], "relaxed_in": "r²SCAN+rVV10", "starting_structure": "a calculated one from the Alexandria database"}, "ground_state": {"method": "r²SCAN+rVV10", "program": "dft", "energy_above_hull_meV_per_atom": 46, "magnetic_order": "none"}, "notes_on_the_results": {"notes": ["The remaining notes are on the crystal's structure and ground state.", "The crystal's relaxation moved far from the starting structure."]}, "run_times": {"this_property": ["r²SCAN+rVV10 single point with electric field gradients (10 atoms, 120 k-points): 9 s on 16 vCPUs (AMD EPYC)."]}}